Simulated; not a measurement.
{"formula": "C7H14ClN10NdO6", "space_group": "P-1", "property": "point defect", "of": {"defect": "N vacancy", "site_is_one_of": [["N", "2i", 0.1149, 0.4321, 0.6356], ["N", "2i", 0.19, 0.4206, 0.1313], ["N", "2i", 0.1807, 0.3612, 0.551], ["N", "2i", 0.2052, 0.559, 0.5712], ["N", "2i", 0.2401, 0.3437, 0.0503], ["N", "2i", 0.2726, 0.5523, 0.0453], ["N", "2i", 0.3107, 0.4358, 0.4312], ["N", "2i", 0.3542, 0.4189, 0.9115], ["N", "2i", 0.4419, 0.6683, 0.3542], ["N", "2i", 0.4697, 0.6647, 0.7911]]}, "method": {"name": "r²SCAN+rVV10 supercell at one k-point, searched from several starting structures in PBEsol, corrected for its size, and set against HSE06's band edges", "program": "VASP 6.6.1, with our DFT code for the band edges and the permittivity, and pydefect 0.10.1 for the correction", "known_error": "Seven anion vacancies' levels were 0.6 eV from measured ones on average; formation energies were 0.5 eV off for Schottky and Frenkel pairs, nearly all in halides, and a like calculation of neutral oxygen vacancies was 0.8 eV off."}, "notes": ["Only the nearest neighbours are listed, so longer bonds may be left out.", "The remaining notes are on the crystal's structure and ground state.", "Nd is calculated as trivalent, with its 4f electrons held in the core, so their moment and levels are left out. Its PAW file is pslibrary's, regenerated with an added f projector that was set by agreement with VASP.", "The gap in r²SCAN+rVV10 is usually too narrow, but the 4f levels that are left out, above all Pr's and Tb's, can really lie inside a wide gap, and make the real one narrower still."], "caution": "Some of these results are doubtful; see the notes after them.", "structure": {"cell": {"a": 8.862, "b": 10.005, "c": 9.76, "alpha": 65.53, "beta": 71.71, "gamma": 85.7}, "sites": [["Nd", "2i", 0.1107, 0.0616, 0.1723], ["C", "2i", 0.0838, 0.7952, 0.5473], ["C", "2i", 0.1251, 0.7755, 0.0349], ["C", "2i", 0.1676, 0.6658, 0.6383], ["C", "2i", 0.2425, 0.6685, 0.0993], ["C", "2i", 0.2985, 0.0325, 0.588], ["C", "2i", 0.3255, 0.5613, 0.4443], ["C", "2i", 0.373, 0.5511, 0.9092], ["O", "2i", -0.0128, 0.8549, 0.626], ["O", "2i", 0.0762, 0.7643, 0.9325], ["O", "2i", 0.0851, 0.8703, 0.0907], ["O", "2i", 0.1222, 0.8346, 0.4005], ["O", "2i", 0.1629, 0.0695, 0.69], ["O", "2i", 0.2748, 0.1346, 0.8924], ["N", "2i", 0.1149, 0.4321, 0.6356], ["N", "2i", 0.19, 0.4206, 0.1313], ["N", "2i", 0.1807, 0.3612, 0.551], ["N", "2i", 0.2052, 0.559, 0.5712], ["N", "2i", 0.2401, 0.3437, 0.0503], ["N", "2i", 0.2726, 0.5523, 0.0453], ["N", "2i", 0.3107, 0.4358, 0.4312], ["N", "2i", 0.3542, 0.4189, 0.9115], ["N", "2i", 0.4419, 0.6683, 0.3542], ["N", "2i", 0.4697, 0.6647, 0.7911], ["H", "2i", 0.0942, 0.6103, 0.7609], ["H", "2i", 0.1506, 0.1773, 0.6327], ["H", "2i", 0.1925, 0.6179, 0.2276], ["H", "2i", 0.2238, 0.1088, 0.8299], ["H", "2i", 0.279, 0.7089, 0.6357], ["H", "2i", 0.2736, 0.0405, 0.4823], ["H", "2i", 0.3547, 0.7294, 0.0674], ["H", "2i", 0.3249, 0.9206, 0.6548], ["H", "2i", 0.3723, 0.0816, 0.8862], ["H", "2i", 0.4013, 0.1066, 0.5539], ["H", "2i", 0.4117, 0.7731, 0.3341], ["H", "2i", 0.4435, 0.3618, 0.2907], ["H", "2i", 0.4978, 0.7485, 0.8139], ["H", "2i", 0.4773, 0.3448, 0.7399], ["Cl", "2i", 0.4305, 0.043, 0.177]], "relaxed_in": "r²SCAN+rVV10", "starting_structure": "a measured one from the Crystallography Open Database"}, "values": {"stable_charges": null, "transition_levels": null, "formation_energy_with_fermi_level_at_valence_band_top_eV": null, "formation_energy_with_fermi_level_in_mid_gap_eV": null}, "ground_state": {"method": "r²SCAN+rVV10", "program": "our DFT code", "energy_above_hull_meV_per_atom": 209, "magnetic_order_without_4f_moments": "none"}, "notes_on_the_results": {"notes": ["Charges from +3 to −3 were calculated, in a supercell of 78 atoms whose images lie 8.9 Å apart. There, at one mean-value k-point, away from Γ, VASP relaxed 21 defect structures with PBEsol, and then, with r²SCAN+rVV10, the best at each charge that the defect held. A relaxation stops, often at its first step in the second functional, once it is predicted to gain under 4 meV more in the first or 8 meV in the second, and that gain is counted. One that runs out of steps may have up to 50 meV left. The size correction (after Kumagai and Oba) uses a static permittivity of 4.1 to 5.4 by axis. Of the ten sites that N has, only three were calculated.", "The band edges are HSE06's, by our DFT code, 5.3 eV apart. Aligned by the mean electrostatic potential, HSE06's valence-band top lies 0.54 eV below r²SCAN+rVV10's, and its conduction-band bottom 0.55 eV above r²SCAN+rVV10's, whose gap is 4.24 eV with the supercell's settings. The 4f electrons of Nd are held in the core, so any band edge, level or trapping that they would bring is left out. Unless it is said below, a deep level stays put while those edges move, so its depth changes by that edge's shift.", "The defect's levels aren't settled, since at a charge of −3 the whole cell rearranged.", "The study goes on without counting those runs of the defect, so none of the numbers below is settled. That leaves no calculated state at a charge of −3, though one there may be stable. It may lie far lower, so any formation energy below may be far too high, and any charge beyond those that were calculated is a guess. As the Fermi level rises through the gap, the defect's charge goes from +1 to 0, then −1, then −2. (+1/0) lies 1.53 eV above the valence-band top and 3.81 eV below the conduction-band bottom. (0/−1) lies 3.25 eV above the valence-band top and 2.08 eV below the conduction-band bottom. (−1/−2) lies 3.76 eV above the valence-band top and 1.57 eV below the conduction-band bottom.", "At a charge of +1, its 2 nearest N (at first 1.28 to 1.35 Å away) move by up to 0.2 Å outwards and 0.3 Å inwards, and two N have formed a bond of 1.30 Å. At a charge of 0, with one unpaired electron and 63% of the atoms' spin on one N, its 2 nearest N (at first 1.28 to 1.35 Å away) move by up to 0.2 Å outwards and 0.6 Å inwards, and two N have formed a bond of 1.40 Å. At a charge of −1, one H atom nearby moves 1.3 Å towards the site, and then has 1 N at 1.04 Å, while one other H atom moves 0.6 Å towards the site. At a charge of −2, with one unpaired electron and 61% of the atoms' spin on one N, one Nd atom nearby moves 1.1 Å towards the site, and then has 3 O at 2.30 to 2.51 Å and 2 N at 2.41 to 2.50 Å, and one H and one N have formed a bond of 1.04 Å.", "Formation energy, not settled: 2.67 eV with the Fermi level in mid-gap (1.15 eV at the valence-band top and −0.97 eV at the conduction-band bottom), with a chemical potential, counted from the element at 0 K, of 0.00 eV for N, in equilibrium with elemental C and solid C₃H₆N₆. By these energies the crystal can't form from Cl₂, H₂, N₂ and O₂ at 1000 K and 1 bar (−1.20 eV for Cl, −0.71 eV for H, −1.03 eV for N and −1.10 eV for O), so, of the growths that its competing phases allow, the one that needs the least of those gases is taken, whether or not it is the best. Where the energy is below zero, the defect would form until it had moved the Fermi level. The competing phases have Nd only as trivalent, so a real phase with another valence could raise the defect's least cost. These energies put the crystal 204 meV per atom above its competing phases of other formulas, so it is taken as level with them, which narrows the chemical potentials' range or fixes them.", "At a charge of −1 the defect can capture a hole from the valence-band top, which frees 3.25 eV. Its luminescence isn't settled, since its levels aren't, so these numbers are only for information. The atoms then rearrange, by 10.8 amu^½ Å in mass-weighted distance, and give 1.59 eV to phonons, so the emission peaks at 1.66 eV. Of that relaxation, 0.24 eV is the correction for the cell's size, mostly for the ions' polarisation beyond it. The motion and its forces are only those within the cell. An atom moves by 1.5 Å or more, so that distance is too long if a like site lies nearer. By the forces that set off that motion, the phonons' mean energy is 40 meV, and so the Huang–Rhys factor is 40. That makes the band 0.60 eV wide at half its height in the cold, and 0.74 eV at 300 K. The two states' parabolas cross 0.43 eV up, which is the classical barrier to capture without light. Any error in HSE06's gap passes into these energies.", "At a charge of −3 at least one starting structure didn't settle, or rearranged the whole cell, and is left out. It didn't settle on every site, so a lower one may have been missed.", "These further numbers aren't settled. A state at a charge of −3 isn't counted, since the whole cell rearranged. If it is counted, then by r²SCAN+rVV10's own states, at +1, 0, −1, −2 and −3, (−2/−3) lies 1.06 eV below the conduction-band bottom."]}, "run_times": {"this_property": ["Our DFT code, r²SCAN single point, 2 runs (78 atoms): 15 s (18 k-points) and 33 s (60 k-points) on 16 vCPUs (AMD EPYC).", "Our DFT code, r²SCAN single point with band energies, 3 runs (78 atoms): from 20 s (36 k-points, bands at 4 k-points) to 37 s (18 k-points, bands at 53 k-points) on 16 vCPUs (AMD EPYC), summing to 87 s.", "Our DFT code, HSE06 single point with band energies (78 atoms, 8 k-points, bands at 3 k-points): 4.0 min on 32 vCPUs (AMD EPYC).", "Our DFT code, r²SCAN DFPT Γ-point phonons, permittivity and Born charges with their ground state (78 atoms, 18 k-points): 2.8 h on 16 vCPUs (AMD EPYC).", "pydefect, finite-size charge corrections, 26 runs: 2 to 4 s each on 4 vCPUs, summing to 71 s.", "Its runs, timed or not, include those on the perfect crystal, and any on an element, but not those behind its hull of competing phases."]}}